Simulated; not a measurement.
{"formula": "U3Cu3Sn4", "space_group": "I-43d", "property": "orbital make-up of the electronic states", "method": {"name": "r²SCAN, with Löwdin's projections of the states", "program": "our DFT code", "known_error": "In our tests on 61 crystals, our DFT code and VASP agreed within 0.05 eV on a centre and 1 point on a share nine times in ten, but another choice of orbitals often changes a share by 10 to 60% of itself, and typically moves a centre by 0.1 eV, or by 0.3 for an early metal's d and 0.7 for a metal's p."}, "notes": ["Our DFT code projects the states on free atoms' orbitals, made orthogonal by Löwdin's method, and our own script averages over energy, so counts and shares are approximate.", "A shell's centre is the mean energy of the middle 80% of its filled states, over all its element's atoms, and its marks are the means around their 10% and 90% points. Its count includes its share of the bonds, so a formally empty shell has one too.", "Energies are from the Fermi level, and states are counted down to −12 eV, or −17 for U 6d, Sn 5s and Sn 5p. A shell may have gaps between its marks, so its centre is a mean and needn't be a level. Weight in a distant band can pull a mark far out, and the centre too.", "In reality the 5f states of U are much changed by spin–orbit coupling and by correlation, which are left out, so their figures are only a rough guide.", "Densities of states are of both spins, and are converged to about 5%, except beside narrow peaks and in dips. Those at the Fermi level are averaged over about 0.1 eV, so beside a steep edge they take in its tail.", "The rest of the states lies in shells that aren't named, such as most elements' outer s, or in no orbital, as between the atoms. Most metals' empty p shells aren't projected on, so their neighbours' counts and shares take in part of that weight.", "The d shell of U is wide enough to take in part of the neighbours' states, so its weight in the filled states and at the Fermi level can be too high.", "These states are calculated without spin–orbit coupling, which would split Sn 5p.", "The remaining notes are on the crystal's structure and ground state.", "A partly filled 5f shell has several states in r²SCAN, and a calculation can end in one that is up to 0.1 eV per atom above the lowest, with another gap and another ranking of the magnetic orders. In our tests, r²SCAN's volumes for metals with moments on uranium ran from 4% too small to 7% too large.", "DFT can miss strong correlation in the 5f bands of uranium, so the real states at the Fermi level may be quite different.", "r²SCAN can give a metal moments that are too large, or that the real one lacks, and can choose the wrong order."], "caution": "The crystal's structure or ground state is in some doubt; see the notes after the results.", "structure": {"cell": {"a": 9.615}, "sites": [["U", "12a", 0.375, 0, 0.25], ["Cu", "12b", 0.875, 0, 0.25], ["Sn", "16c", 0.0812, 0.0812, 0.0812]], "relaxed_in": "r²SCAN", "starting_structure": "a calculated one from the Materials Project"}, "values": {"filled_shells": {"U 6d": {"electrons_per_atom": 2.9, "centre_eV": -2.61, "lower_mark_eV": -7.1, "upper_mark_eV": -0.5}, "U 5f": {"electrons_per_atom": 2.9, "centre_eV": -0.59, "lower_mark_eV": -1.9, "upper_mark_eV": -0.2}, "Cu 3d": {"electrons_per_atom": 9.6, "centre_eV": -3.54, "lower_mark_eV": -4.1, "upper_mark_eV": -2.7}, "Sn 5s": {"electrons_per_atom": 1.3, "centre_eV": -7.36, "lower_mark_eV": -8.8, "upper_mark_eV": -3.1}, "Sn 5p": {"electrons_per_atom": 2.7, "centre_eV": -2.39, "lower_mark_eV": -5.0, "upper_mark_eV": -0.6}}, "states_at_the_fermi_level_per_eV_per_atom": 0.67, "mean_states_per_eV_per_atom_in_ranges_from_the_fermi_level": {"−1.5 to 0 eV": 1.16, "−0.3 to 0 eV": 1.1, "0 to 0.3 eV": 0.56, "0 to 1.5 eV": 0.94}, "shares_at_the_fermi_level_percent": {"U 5f": 54, "Sn 5p": 20, "U 6d": 18, "Cu 3d": 4, "Sn 5s": 1, "the rest": 4}, "states_at_the_fermi_level_per_eV_per_atom_of_its_element": {"U 6d": 0.39, "U 5f": 1.19, "Cu 3d": 0.082, "Sn 5s": 0.024, "Sn 5p": 0.34}}, "ground_state": {"method": "r²SCAN", "program": "our DFT code", "energy_above_hull_meV_per_atom": 0, "magnetic_order": "antiferromagnetic"}, "notes_on_the_results": {"notes": ["Within 1.5 eV of the Fermi level the density of states, per eV and atom and averaged over about 0.1 eV, is highest (2.28) at +1.10 eV. It stays above half of that from +0.93 to +1.33 eV. Within 1.5 eV of the Fermi level it is lowest (0.28) at +0.75 eV.", "The remaining notes are on the crystal's structure and ground state.", "The ground state's moments on uranium are the spins alone, without the orbital moments that spin–orbit coupling brings. The real moments on uranium, and their order, may be quite different, and in many such metals they vanish.", "In its magnetic order, a distortion strains the crystal by up to 0.9% and shifts atoms by up to 0.03 Å, which is averaged out in the structure that is given."]}, "run_times": {"this_property": ["Our DFT code, r²SCAN single point with density of states (20 atoms, 6×6×6 k-mesh, 10×10×10 k-mesh for the density of states, spin-polarised): 24 min on 16 vCPUs (AMD EPYC)."]}}